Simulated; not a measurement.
{"formula": "Ca2MnSbO6", "space_group": "P-1", "property": "band gap and magnetic moments under pressure", "method": {"name": "r²SCAN+U (U = 1.7 eV on Mn), from cells of slightly less and more volume with the shape and atoms relaxed, at 0 K", "program": "dft", "known_error": "In our tests of r²SCAN on nine mostly stiff crystals without moments, the gap's dE/d ln V was on average 1.0 eV from the measured one and its dE/dP 7 meV per GPa, though a soft crystal's error per GPa can be many times that, and those tests say nothing of a magnet's slopes."}, "notes": ["The slopes leave out spin–orbit coupling, which can change them.", "The remaining notes are on the crystal's structure and ground state.", "In our tests on oxides, the gap in r²SCAN with a U missed measured ones by 0.5 eV on average, and was about as often too wide as too narrow.", "r²SCAN+U can choose the wrong magnetic order, or give one to a crystal that really has none.", "With a U, an order of the d orbitals can distort a crystal far more than it really does."], "caution": "The crystal's structure or ground state is in some doubt; see the notes after the results.", "values": {"gap_slope_with_pressure_meV_per_GPa": -22.9, "gap_slope_with_log_volume_eV": 3.48, "least_direct_gap_slope_with_log_volume_eV": 2.9, "log_moment_slope_with_log_volume": 0.2, "hydrostatic_bulk_modulus_GPa": 152}, "structure": {"cell": {"a": 5.502, "b": 5.645, "c": 7.571, "alpha": 89.55, "beta": 89.61, "gamma": 85.87}, "sites": [["Ca", "2i", 0.0019, 0.5518, 0.2499], ["Ca", "2i", 0.484, 0.0515, 0.2489], ["Mn", "1a", 0, 0, 0], ["Mn", "1h", 0.5, 0.5, 0.5], ["Sb", "1b", 0, 0, 0.5], ["Sb", "1e", 0.5, 0.5, 0], ["O", "2i", 0.0932, 0.0289, 0.7539], ["O", "2i", 0.1835, 0.2775, 0.451], ["O", "2i", 0.2188, 0.3148, 0.0437], ["O", "2i", 0.2967, 0.8024, 0.0467], ["O", "2i", 0.3032, 0.7926, 0.4496], ["O", "2i", 0.4086, 0.5342, 0.7453]], "relaxed_in": "r²SCAN+U (U = 1.7 eV on Mn)", "starting_structure": "a calculated one from the Alexandria database"}, "ground_state": {"method": "r²SCAN+U", "program": "dft", "energy_above_hull_meV_per_atom": 1, "band_gap_eV": 1.12, "band_gap_with_spin_orbit_eV": 1.12, "magnetic_order": "ferromagnetic", "kind_of_order_is_decided_in_this_method": false}, "notes_on_the_results": {"notes": ["With 2% less and more volume (steps of 0.02 in ln V), and the shape and atoms relaxed, in the same magnetic order, the pressure changes by +3.21 and −2.86 GPa, which is a bulk modulus of 152 GPa. Each 1% of volume changes a by 0.39%, b by 0.38% and c by 0.25%, and the angles too.", "The r²SCAN+U gap changes by −69 meV when squeezed and by +70 meV when stretched, so dE/d ln V is 3.48 eV and dE/dP is −22.9 meV per GPa.", "The least direct gap changes by −58 meV when squeezed and by +58 meV when stretched, so its dE/d ln V is 2.90 eV and its dE/dP is −19.1 meV per GPa.", "The integral of the spin density's size, which is 0.43 μB per atom, changes by −0.39% when squeezed and by +0.42% when stretched, so d ln m/d ln V is 0.20. The net moment doesn't change.", "The remaining notes are on the crystal's structure and ground state.", "The crystal's relaxation began in space group P2_1/c with 20 atoms in the primitive cell, and didn't keep that symmetry.", "The magnetic order is undecided, since an order that lay near or below parallel spins in rougher runs has no final run on this structure.", "The gap depends on the magnetic order: on the k-points of the final runs in r²SCAN+U, an order with opposed spins at +1.0 meV per Mn has a gap about 0.5 eV wider than the given order's."]}, "run_times": {"this_property": ["r²SCAN+U relaxation in a fixed cell, 11 runs (40 atoms, 90 k-points, spin-polarised): from 1.8 min (3 steps) to 3.5 min (4 steps) on 16 vCPUs (AMD EPYC), summing to 28 min.", "r²SCAN+U single point, 3 runs (20 atoms, 168 k-points, spin-polarised): 24 to 36 s each on 16 vCPUs (AMD EPYC), summing to 88 s.", "r²SCAN+U single point with band energies, 3 runs (20 atoms, 168 k-points, bands at 67 k-points, spin-polarised): 34 to 45 s each on 16 vCPUs (AMD EPYC), summing to 2.0 min.", "Together these used 8.4 vCPU-hours."]}}